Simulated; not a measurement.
{"formula": "Tl8TeCl6", "space_group": "R-3", "property": "orbital make-up of the electronic states", "method": {"name": "r²SCAN+rVV10, with Löwdin's projections of the states", "program": "our DFT code", "known_error": "In our tests on 61 crystals, our DFT code and VASP agreed within 0.05 eV on a centre and 1 point on a share nine times in ten, but another choice of orbitals often changes a share by 10 to 60% of itself, and typically moves a centre by 0.1 eV, or by 0.3 for an early metal's d and 0.7 for a metal's p."}, "notes": ["Our DFT code projects the states on free atoms' orbitals, made orthogonal by Löwdin's method, and our own script averages over energy, so counts and shares are approximate.", "A shell's centre is the mean energy of the middle 80% of its filled states, over all its element's atoms, and its marks are the means around their 10% and 90% points. Its count includes its share of the bonds, so a formally empty shell has one too.", "Energies are from the valence-band top, and states are counted down to −17 eV. A shell may have gaps between its marks, so its centre is a mean and needn't be a level. Weight in a distant band can pull a mark far out, and the centre too.", "The shares of the highest filled and the lowest empty state are means over any states that are degenerate with them. Those within 0.3 eV can differ, since a flatter band nearby can outweigh that state.", "The rest of the states lies in shells that aren't named, such as most elements' outer s, or in no orbital, as between the atoms.", "These states are calculated without spin–orbit coupling, which would split Te 5p and Tl 6p.", "The remaining notes are on the crystal's structure and ground state.", "Without spin–orbit coupling, the gap in r²SCAN+rVV10 of a halide of Tl or Pb is typically about 10% too narrow.", "With spin–orbit coupling a gap in r²SCAN+rVV10 is usually too narrow, so it needn't be nearer the real one than the gap without."], "structure": {"cell": {"a": 13.149, "c": 9.79}, "sites": [["Tl", "6c", 0, 0, 0.3315], ["Tl", "18f", 0.0541, 0.255, 0.161], ["Te", "3a", 0, 0, 0], ["Cl", "18f", 0.0611, 0.2563, 0.6738]], "relaxed_in": "r²SCAN+rVV10", "starting_structure": "a calculated one from the Alexandria database"}, "values": {"filled_shells": {"Tl 6s": {"electrons_per_atom": 1.8, "centre_eV": -4.54, "lower_mark_eV": -6.3, "upper_mark_eV": -1.4}, "Tl 6p": {"electrons_per_atom": 0.9, "centre_eV": null, "lower_mark_eV": null, "upper_mark_eV": -0.9}, "Te 5s": {"electrons_per_atom": 1.7, "centre_eV": -9.79, "lower_mark_eV": -11.0, "upper_mark_eV": -7.0}, "Te 5p": {"electrons_per_atom": 4.4, "centre_eV": -1.02, "lower_mark_eV": -4.3, "upper_mark_eV": -0.4}, "Cl 3p": {"electrons_per_atom": 5.4, "centre_eV": -2.99, "lower_mark_eV": -4.8, "upper_mark_eV": -1.9}}, "shares_within_0.3_eV_of_the_valence_band_top_percent": {"Te 5p": 48, "Tl 6s": 24, "Tl 6p": 14, "Cl 3p": 11, "the rest": 2}, "shares_within_0.3_eV_of_the_conduction_band_bottom_percent": {"Tl 6p": 79, "Cl 3p": 5, "Tl 6s": 3, "Te 5s": 2, "Te 5p": 1, "the rest": 9}, "shares_of_the_highest_filled_state_percent": {"Te 5p": 52, "Tl 6s": 28, "Cl 3p": 10, "Tl 6p": 9, "the rest": 1}, "shares_of_the_lowest_empty_state_percent": {"Tl 6p": 82, "Te 5s": 5, "Cl 3p": 4, "Tl 6s": 3, "the rest": 5}}, "ground_state": {"method": "r²SCAN+rVV10", "program": "our DFT code", "energy_above_hull_meV_per_atom": 88, "magnetic_order": "none"}, "notes_on_the_results": {"notes": ["Part of Tl 6p lies far down, among the s bands, which pull its lower mark down to −14.1 eV, and can pull its centre too, which comes out at −4.64 eV, so neither is given as a value."]}, "run_times": {"this_property": ["Our DFT code, r²SCAN+rVV10 single point with density of states (15 atoms, 4×4×4 k-mesh, 8×8×8 k-mesh for the density of states): 34 s on 16 vCPUs (Intel Xeon)."]}}